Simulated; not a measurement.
{"formula": "CsFeI4", "space_group": "P2_1/c", "property": "a calculation that gave no result", "of": {"calculation": "magnetocrystalline anisotropy", "settings": {"functional": "r2SCAN", "self-consistent": false}}, "method": {"name": "magnetocrystalline anisotropy, for the crystal as relaxed in r²SCAN+U+rVV10 (U = 2.5 eV on Fe)", "program": "dft"}, "notes": ["The remaining notes are on the crystal's structure and ground state.", "In our tests on five chlorides and bromides, the gap in r²SCAN with a U was up to 1.5 eV too narrow.", "With spin–orbit coupling a gap in r²SCAN+U+rVV10 is usually too narrow, so it needn't be nearer the real one than the gap without.", "r²SCAN+U+rVV10 can choose the wrong magnetic order, or give one to a crystal that really has none."], "caution": "The crystal's structure or ground state is in some doubt; see the notes after the results.", "structure": {"cell": {"a": 7.199, "b": 18.266, "c": 8.231, "beta": 107.06}, "sites": [["Cs", "4e", 0.1835, 0.1333, 0.2973], ["Fe", "4e", 0.1887, 0.6271, 0.795], ["I", "4e", 0.1795, 0.1521, 0.7979], ["I", "4e", 0.274, 0.5526, 0.0719], ["I", "4e", 0.2748, 0.5518, 0.5662], ["I", "4e", 0.3651, 0.7494, 0.8477]], "relaxed_in": "r²SCAN+U+rVV10 (U = 2.5 eV on Fe)", "starting_structure": "a measured one from the Crystallography Open Database"}, "ground_state": {"method": "r²SCAN+U+rVV10", "program": "dft", "energy_above_hull_meV_per_atom": 24, "magnetic_order": "antiferromagnetic"}, "notes_on_the_results": {"notes": ["The anisotropy is not settled, since the spins' response to spin–orbit coupling comes out unstable. An unstable response may be the method's fault, or the calculated collinear order may be no minimum.", "The remaining notes are on the crystal's structure and ground state.", "A non-collinear magnetic order, of which none was calculated, is likely to be lower.", "In its magnetic order, a distortion shifts atoms by up to 0.01 Å, which is averaged out in the structure that is given.", "The ground state's band edges weren't searched for again with spin–orbit coupling, so its gap with that may be too wide."]}, "run_times": {"this_calculation": ["r²SCAN single point with force-theorem magnetic anisotropy, stopped by an error, 3 runs (48 atoms, 6 k-points, spin-polarised): 27 to 34 min each on 16 vCPUs (AMD EPYC), summing to 90 min."]}}